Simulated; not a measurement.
{"title": "Diffusion of Au through PtAl₂, by Al vacancies", "series": ["Au in intermetallic compounds, on a host atom's site", "Guests in PtAl₂, on the Al site"], "method": "Plane-wave PAW DFT in our DFT code, in a neutral periodic cell of the ideal crystal, of fixed size, at 0 K, with no zero-point energy or spin–orbit coupling. The learned potential PET-OMat-S 1.0 proposed starting structures, and gives none of the values. r²SCAN relaxed them with quicker settings: a 2×2×2 k-mesh, a smearing of 0.2 eV, coarser grids, larger cores for a host's late metals, and plane waves that fade out around 390 eV. r²SCAN's energies are single points at those structures, on a 6×6×6 mesh (interpolated from a coarser one) with that cutoff at 570 eV and a search for lower electronic and magnetic states, and are extrapolated from a smearing of 0.1 eV to none. PBEsol, RPBE and optB86b-vdW gave single points on the coarse mesh, with spin only where r²SCAN has moments and with those structures stretched to each one's own lattice, and take r²SCAN's correction for the mesh.", "search": "The potential found 16 forms and tried 63 paths between them. r²SCAN then made 16 relaxations, screened the saddles that could matter by single points, and made 8 climbing-image elastic bands, from bent starts. No saddle's vibrations were calculated. The search allows one vacancy, within 5.4 Å of the guest, and at most one host atom on a wrong site, so it leaves out clusters of vacancies. This is diffusion through the perfect lattice, while in a real film grain boundaries are often much faster.", "definitions": "The migration barrier is the highest saddle of the lowest path found on which the guest can travel without end, over the defect's lowest form. The pair has to travel as a whole, so the vacancy must also get round the guest, or leave it and come back. A binding energy is positive where the two attract. The activation energies are the highest saddle over the lone guest on its site, with and without the cost of making the vacancy, and hold at low temperature while few guests are paired. But where a vacancy costs less than the binding energy, most guests on these sites are paired in equilibrium, so the one with equilibrium vacancies counts from the pair, and equals the migration barrier. Clusters aren't allowed for. A guest that prefers another sort of site has to pay that difference too. A removed host atom goes to a reservoir at either of two limits. Each is where the host meets that pure element (face-centred cubic Pt; face-centred cubic Al) or, if that comes first, where the other element's vacancies cost nothing. Each method has its own limits, which are named as in r²SCAN. These are outer bounds, which ignore antisites, the host's other compounds and any that the guest would form. A relaxation volume is by how much the defect would swell a free crystal, and directions are on the conventional cell's three axes.", "known_errors": "Against measurements, the main method's activation energies with equilibrium vacancies, taken at a pure element's chemical potential or midway between the two and not at these records' narrower limits, were 51% off on average (2.25 eV, and at worst 101% too high, for Mo in MoSi₂) for 10 cases in TiC, ZrC, NbC, NiAl, MoSi₂, TiSi₂, CoSi₂ and TiN, and 9 were too high. That misses our mark for the values. The other functionals erred alike. The cell's size and the search's limits explain a part. The rest, which wasn't tested, is probably that real samples are off stoichiometry, and diffuse by clusters of defects or along boundaries. So diffusion in a real film may be many decades faster. The barrier wasn't checked apart from the other terms. In tests, a final mesh 1.6 times as dense moved 9 barriers by 0.01 eV on average (0.4% of their size, and 0.03 eV at most), and 21 vacancies' formation energies by 0.03 eV on average (1.4% of their size, and 0.13 eV at most). Cells of twice the size moved 14 barriers by 0.09 eV on average (3.0% of their size, and 0.39 eV at most), and 12 vacancies' formation energies by 0.07 eV on average (2.3% of their size, and 0.29 eV at most). VASP in our DFT code's place moved 7 barriers by 0.01 eV on average (0.3% of their size, and 0.02 eV at most), and 4 vacancies' formation energies by 0.01 eV on average (0.3% of their size, and 0.02 eV at most). The search can miss a lower path or form. Of 53 routes that a test searched again, twice as hard and with other potentials, 4 ended with a saddle or a resting form over 0.1 eV lower, and 2 with one that much higher, by up to 23% of the barrier. Binding energies are less sure in proportion. The denser mesh moved 7 of them by 0.03 eV on average (9% of their size, and 0.06 eV at most), and the larger cells moved 10 by 0.04 eV (10%, and 0.14 eV at most).", "doubts": ["Some of these results are doubtful; see the notes after them."], "host": {"name": "PtAl₂", "structure": "fluorite", "space_group": "Fm-3m (225)", "r²SCAN lattice constants, Å": [5.906, 5.906, 5.906], "r²SCAN bulk modulus, GPa": 141, "supercell": "96 sites, at least 11.81 Å from their images", "formation energy, eV per atom": {"r²SCAN": -0.97, "PBEsol": -0.87, "RPBE": -0.88, "optB86b-vdW": -0.88}, "r²SCAN mean Bader charges, e": {"Pt": -4.03, "Al": 2.02}, "r²SCAN chemical potentials, in eV from the pure elements'": {"Pt-rich": {"Pt": 0.0, "Al": -1.45}, "Al-rich": {"Pt": -2.9, "Al": 0.0}}}, "values": {"migration barrier, eV": {"r²SCAN": 0.93, "PBEsol": 0.83, "RPBE": 0.83, "optB86b-vdW": 0.84}, "vacancy's formation energy, eV": {"against pure Al": {"r²SCAN": 2.47, "PBEsol": 2.51, "RPBE": 2.12, "optB86b-vdW": 2.34}, "Pt-rich": {"r²SCAN": 1.02, "PBEsol": 1.21, "RPBE": 0.8, "optB86b-vdW": 1.01}, "Al-rich": {"r²SCAN": 2.47, "PBEsol": 2.51, "RPBE": 2.12, "optB86b-vdW": 2.34}}, "activation energy with equilibrium vacancies, eV": {"Pt-rich": {"r²SCAN": 1.88, "PBEsol": 2.02, "RPBE": 1.57, "optB86b-vdW": 1.82}, "Al-rich": {"r²SCAN": 3.33, "PBEsol": 3.32, "RPBE": 2.89, "optB86b-vdW": 3.15}}, "binding energy of the lowest pair, eV": {"r²SCAN": 0.08, "PBEsol": 0.02, "RPBE": 0.06, "optB86b-vdW": 0.03}, "activation energy at a fixed concentration of vacancies, eV": {"r²SCAN": 0.85, "PBEsol": 0.81, "RPBE": 0.77, "optB86b-vdW": 0.81}, "r²SCAN binding energy of a pair 5.11 Å apart, eV": -0.05, "the path's highest hop that moves the guest": {"in which": "the guest moves 2.33 Å", "its top over the lowest pair, eV": {"r²SCAN": 0.67, "PBEsol": 0.68, "RPBE": 0.55, "optB86b-vdW": 0.61}}, "directions": "That barrier is for travel in all three dimensions.", "agreement": "r²SCAN, PBEsol, RPBE and optB86b-vdW put the migration barrier from 0.83 to 0.93 eV, a spread of 11% of r²SCAN's value."}, "rates": {"about": "Each is log₁₀ of a rate in s⁻¹, as ν exp(−E/kT) with that functional's energy. ν is 4.1 THz, the frequency in a sine-shaped well of the limiting hop's r²SCAN height, length and mass. That leaves out the entropy and the number of equivalent hops, which can add two or more decades, and an error of 0.1 eV is 0.75 decades at 400 °C.", "one pair's passages over the highest saddle": {"100 °C": {"r²SCAN": 0.0, "PBEsol": 1.4, "RPBE": 1.4, "optB86b-vdW": 1.3}, "400 °C": {"r²SCAN": 5.6, "PBEsol": 6.4, "RPBE": 6.4, "optB86b-vdW": 6.4}, "800 °C": {"r²SCAN": 8.2, "PBEsol": 8.7, "RPBE": 8.7, "optB86b-vdW": 8.7}}}, "the lowest form, in r²SCAN": {"form": "The guest is on a site of Al, 0.05 Å from its centre. Empty site: Al (2.9 Å from the guest).", "guest's nearest atoms' distances, Å": {"Pt": [2.67, 2.67, 2.7, 2.7], "Al": [2.91, 2.91, 2.91, 2.91, 2.99]}, "guest's Bader charge, e": -0.53, "guest's Bader volume, Å³": 23.7, "guest's moment, μB": 0.0, "relaxation volume, Å³": -1.1, "atoms around the guest (x y z from it, Å)": "Pt -1.57 -1.49 1.57; Pt 1.57 -1.49 -1.57; Pt -1.54 1.60 -1.54; Pt 1.54 1.60 1.54; Al 2.91 0.04 0.02; Al -0.02 0.04 -2.91; Al 0.02 0.04 2.91; Al -2.91 0.04 -0.02; Al 0.00 2.99 0.00"}, "the highest saddle, in r²SCAN": {"on a hop in which": "an atom of Al moves 3.06 Å", "that atom's nearest atoms' distances, Å": {"Pt": [2.43, 2.44, 2.77], "Au": [2.76], "Al": [2.77, 2.8, 2.98, 2.98]}, "guest's nearest atoms' distances, Å": {"Al": [2.63, 2.69, 2.76, 2.76, 2.77, 2.83], "Pt": [2.83, 2.87, 2.92, 3.0, 3.01, 3.2]}, "guest's Bader charge, e": -0.96, "guest's Bader volume, Å³": 22.7, "guest's moment, μB": 0.0, "relaxation volume, Å³": -5.9, "atoms around the guest (x y z from it, Å)": "Al -1.60 1.63 1.30; Al 1.45 -1.41 -1.77; Al -0.28 -1.99 1.88; Al -1.59 -1.40 -1.77; Al 1.44 1.61 -1.74; Pt -0.04 0.25 2.82; Al -1.57 1.58 -1.75; Pt 2.86 0.10 -0.22; Pt -0.06 -2.90 -0.36; Pt -0.06 2.99 -0.23; Pt -3.00 0.10 -0.24; Pt -0.07 0.11 -3.19"}, "path": {"about": "Energies here are r²SCAN's with the quicker settings, over form A, which is the lowest with the final ones. These hops can be repeated without end, and each round advances the guest by 2.95 Å along [1 0 0] on average.", "forms": {"A": {"energy, eV": 0.0, "form": "The guest is on a site of Al, 0.05 Å from its centre. Empty site: Al (2.9 Å from the guest)."}, "B": {"energy, eV": 0.2, "form": "The guest lies off the sites, 2.36 Å from the nearest. Empty sites: Al (2.4 Å from the guest), Al (2.4 Å from the guest)."}, "C": {"energy, eV": 0.01, "form": "The guest lies off the sites, 2.48 Å from the nearest. Empty sites: Al (2.5 Å from the guest), Al (2.5 Å from the guest)."}}, "hops": [{"from": "A", "to": "B", "in which": "the guest moves 2.33 Å", "top, eV": 0.71}, {"from": "B", "to": "C", "in which": "an atom of Al moves 3.06 Å", "top, eV": 0.91}, {"from": "C", "to": "B", "in which": "an atom of Al moves 3.06 Å", "top, eV": 0.91}, {"from": "B", "to": "A", "in which": "the guest moves 2.33 Å", "top, eV": 0.71}]}, "notes_on_the_results": {"doubts": ["A host atom's hop limits the path, and atoms can take wrong sites well under its top. Cycles with two host atoms on wrong sites weren't tried, so the barrier is an upper bound."]}, "run_times": ["r²SCAN relaxation of the perfect supercell, in our DFT code (96 atoms): 54 s on 16 vCPUs (Intel Xeon).", "r²SCAN single points at the full cutoff, on the fine mesh with a search for lower electronic states, and on the coarse mesh, in our DFT code, 10 runs (95 to 96 atoms): 27 to 35 s each on one H100.", "single points in PBEsol, RPBE, optB86b-vdW, in our DFT code, 4 runs (95 to 96 atoms): 12 to 30 s each on one H100.", "relaxations of a reference crystal or molecule in each functional, in our DFT code, 8 runs (1 to 3 atoms): 6 to 31 s each on 8 vCPUs (AMD EPYC, Intel Xeon).", "a search for forms and paths with the learned potential PET-OMat-S 1.0, which only proposes structures (95 atoms): 575 s on 8 vCPUs (AMD EPYC).", "a stretch of the search for the lowest path, which is many r²SCAN relaxations and elastic bands, in our DFT code (95 atoms): 134 s on one H100.", "a search for single sites' forms with the learned potential PET-OMat-S 1.0, which only proposes structures, 2 runs (95 to 96 atoms): 56 to 190 s each on 4 vCPUs (AMD EPYC, Intel Xeon).", "r²SCAN relaxations of one site, in our DFT code, 2 runs (95 to 96 atoms): 23 to 33 s each on 8 vCPUs (AMD EPYC)."]}